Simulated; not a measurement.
{"formula": "Au", "space_group": "Im-3m", "property": "plasma frequency and Fermi velocity", "method": {"name": "r²SCAN", "program": "The DFT code and BoltzTraP2 26.3.1", "known_error": "In our tests on 28 metals, its plasma frequencies missed the measured ones by 13% in the median and were mostly too high, most of all in the magnets Fe and FeSn, at 1.7 and 2.6 times the measured."}, "notes": ["BoltzTraP2 interpolated the bands from 364 irreducible k-points. The sums over the Fermi surface are at 300 K, without spin–orbit coupling. The plasma frequency is Drude's, unscreened. All electrons are taken to have one mean free path λ, which isn't calculated. Correlations that make electrons heavier are left out."], "caution": "The crystal's structure or ground state is in some doubt; see the notes after the results.", "structure": {"cell": {"a": 3.278}, "sites": [["Au", "2a", 0, 0, 0]], "relaxed_in": "r²SCAN", "starting_structure": "a calculated one from the Materials Cloud three-dimensional crystals database, as copied in the data set Massive Atomic Diversity"}, "values": {"plasma_frequency_eV": 9.41, "rms_fermi_velocity_1e5_m_per_s": 14.9, "resistivity_times_mean_free_path_1e-16_ohm_m2": 8.31}, "measured": ["Measured on Au (Fm-3m): plasma energy 8.9 eV (Drude fit with constant interband permittivity).", "Measured on Au (Fm-3m): plasma energy 9.1 eV (Drude model parameter).", "Measured on Au (Fm-3m): plasma energy 9.1 eV (Drude plasma energy)."], "ground_state": {"method": "r²SCAN", "program": "dft", "energy_above_hull_meV_per_atom": 20, "magnetic_order": "none"}, "notes_on_the_results": {"notes": ["The remaining notes are on the crystal's structure and ground state.", "Another structure of this formula, one from the Materials Project in space group Fm-3m, lies 20 meV per atom below the crystal."]}, "run_times": {"this_property": ["r²SCAN single point with band energies, 3 runs (1 atom, 14×14×14 k-mesh): from 2 s (bands at 145 k-points) to 4 s (bands at 320 k-points) on 4 vCPUs, summing to 9 s.", "BoltzTraP2, band interpolation and Boltzmann transport, 2 runs (1 atom, 1 band): 4 s (145 irreducible k-points) and 5 s (364 irreducible k-points) on 4 vCPUs (AMD EPYC).", "Together these used 72 vCPU-seconds."]}}